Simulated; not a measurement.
{"material": "amorphous SiO₂/largely crystalline HfO₂ with an oxide layer of 50% Ge and 50% Sr, at 3.6×10¹⁴ cations/cm²", "family": "thinner and thicker dipole layers between amorphous silica and largely crystalline hafnia", "design": {"dopant": "Sr", "codopant": "Ge", "share": 50, "cations": 4}, "added_cations_1e14_per_cm2": {"Ge": 1.81, "Sr": 1.81}, "method": "Learned potentials made this structure. NEP89 quenched the two films, and PET-MAD relaxed them, and then, with every mass set to 25 u, melted the middle of the stack at 5000 K, held it at 3200 K for 4.5 ps, cooled it to 1400 K in 9 ps and then to 100 K, and relaxed it. r²SCAN at 500 eV (PAW, Γ point, dipole correction) then relaxed it for up to 12 steps, towards 0.12 eV/Å. Atoms tagged 0 stayed where the potentials put them, and those tagged 2 moved as one body. The undoped stacks' and crystalline oxides' values were calculated beforehand in the DFT code, with the same PAW files. A threshold shift is the vacuum step of a blank, which is the same stack with a layer of HfO₂, less this stack's. The blank's layer has as many cations as this one. What HSE06 adds to the blank is taken from a blank with eight. No cell was tested for whether bonds still join the silica to the hafnia.", "check_against_measurements": "At this dose the method failed its check. With La, Al and Y, mean shifts from the blank were 0.165 V off, where predicting no shift gives 0.166, though the three came out in the measured order. From the stack with no layer, which wasn't the check's zero, they were 0.05 V off. The measured values were interpolated or scaled from other doses, and the other elements and quantities are unchecked at this one. No measured shift was compared for Ge. Measured with Sr alone, in other stacks: the most negative of five caps of unknown dose (Kirsch et al., Applied Physics Letters, 2008), whose shifts were 0.25 to 0.6 V in size (Sivasubramani et al., VLSI Symposium 2007).", "limits": "There is no silicon channel, gate metal or fixed charge, and the layer was put at the interface by hand. The potentials have no explicit long-range electrostatics. PET-MAD's energies favour large dipoles more than r²SCAN's do, so it probably exaggerates differences between layers. The slab's free faces can set its gap. The melt's height is fixed by an assumed volume for each oxide, which the added thickness mostly repeats.", "note": "This is one small glass. Its step scatters from glass to glass by 0.6 to 1.2 V, depending on the layer, so only the mean of many is a prediction. A state's shares are as the DFT code divides it among the atoms, and another division would give other shares.", "zero_of_the_shifts": "The blank only adds HfO₂ to HfO₂, which should shift nothing, yet its vacuum step lies 0.21 ± 0.05 V from that of the stack with no layer, for an unknown cause. So the zero of these shifts is unsure by about that much, and those from the blank were mostly more negative than the measured ones.", "threshold_shift_of_all_cells_V": {"mean": -0.44, "standard_error": 0.072, "cells": 128, "mean_from_the_stack_with_no_layer": -0.226}, "r2SCAN": {"vacuum_step_hafnia_less_silica_eV": 1.836, "slab_gap_eV": 2.201, "highest_filled_state_shares": {"Si": 0.0, "O": 0.94, "Hf": 0.05, "Ge": 0.0, "Sr": 0.0}, "lowest_empty_state_shares": {"Si": 0.36, "O": 0.62, "Hf": 0.0, "Ge": 0.0, "Sr": 0.01}, "threshold_shift_V": -3.17, "largest_force_left_eV_per_angstrom": 0.084, "dopants": {"Ge": {"effective_coordination_number": 4.39, "oxygen_bond_angstrom": 1.794, "share_of_its_oxygens_on_Si": 0.25, "share_of_its_oxygens_on_Hf": 0.62}, "Sr": {"effective_coordination_number": 5.71, "oxygen_bond_angstrom": 2.54, "share_of_its_oxygens_on_Si": 0.69, "share_of_its_oxygens_on_Hf": 0.54}}, "Si_O_Si_bridges": 43, "oxygens_on_one_Si": 10, "O_O_bonds": 0}, "structure_from_the_learned_potentials": {"cell_angstrom": [10.5, 10.5, 28.0], "elements": "Si O O Si Si O O O O Si O O O Si O Si O Si O O O O Si O Si Si Si Si O O Si O O O Si Si Si Si O O O O Si O O O Si O O O O O O O O Si O O O O O O O O O Si O Si O Si O Si O O O Hf O O Hf O Hf Hf Hf O O Hf Hf O Hf O O O Hf O Hf O O O O O Hf Hf O O Hf O Hf O O O O O O Hf Hf O O Hf O O O O O Hf O Hf O O O Hf O Hf O O O Hf Hf O O Hf O O O O O O Ge O Sr O Sr O O Ge", "tags": "0111101011101010110111000111001100110100100001010011111111011110001000012122112121212112222112111121222122111121111221221211222222122112121121211111111111", "positions_angstrom": [[6.169, 8.598, 8.567], [9.832, 0.436, 15.642], [9.668, 2.75, 10.259], [6.714, 0.614, 12.027], [8.134, 5.447, 12.252], [3.147, 6.063, 6.807], [2.7, 2.018, 14.355], [7.966, 6.501, 6.064], [8.245, 6.03, 10.709], [8.234, 9.83, 9.952], [8.534, 6.544, 13.338], [3.481, 0.656, 8.227], [6.671, 4.786, 12.471], [1.668, 5.991, 7.498], [4.235, 5.985, 13.671], [1.436, 3.488, 6.198], [3.886, 8.139, 12.063], [0.332, 10.44, 14.549], [7.749, 8.847, 8.758], [0.702, 0.863, 13.202], [4.872, 1.347, 10.196], [0.173, 7.317, 10.631], [9.06, 3.06, 6.544], [9.16, 4.525, 7.188], [2.323, 1.757, 8.415], [10.4, 3.723, 11.352], [5.668, 3.523, 12.64], [1.342, 6.194, 10.44], [2.502, 4.258, 5.185], [5.231, 5.897, 5.407], [9.138, 7.156, 9.997], [9.241, 4.257, 12.303], [0.892, 1.212, 8.936], [1.892, 6.64, 8.977], [5.411, 8.624, 11.715], [1.853, 1.989, 13.007], [6.396, 6.218, 6.551], [3.177, 6.94, 12.958], [6.425, 4.864, 7.488], [9.197, 1.808, 7.577], [8.24, 8.82, 15.163], [5.918, 7.503, 7.407], [6.14, 3.351, 6.911], [2.119, 2.193, 6.862], [5.834, 2.175, 7.981], [2.85, 2.844, 9.522], [3.899, 4.96, 5.835], [2.289, 6.288, 11.726], [10.445, 3.09, 5.604], [4.702, 3.563, 6.162], [3.875, 3.752, 17.454], [2.82, 1.43, 11.788], [0.603, 4.79, 10.362], [1.093, 3.237, 12.334], [6.521, 7.981, 12.655], [3.756, 2.349, 10.782], [4.458, 3.59, 11.515], [9.47, 0.222, 9.593], [7.493, 2.953, 6.029], [4.966, 3.428, 14.069], [8.737, 8.576, 10.884], [7.12, 0.353, 10.445], [0.157, 5.911, 17.174], [9.209, 6.753, 8.395], [0.376, 6.528, 6.577], [5.028, 0.92, 8.646], [10.489, 9.109, 13.66], [9.854, 1.72, 9.06], [5.696, 10.062, 8.146], [9.309, 6.097, 6.947], [1.32, 4.409, 7.558], [2.732, 1.205, 15.798], [7.238, 10.029, 20.997], [6.892, 8.61, 17.187], [1.984, 2.294, 22.763], [5.488, 3.665, 21.287], [7.951, 0.004, 12.822], [4.157, 0.846, 16.441], [3.74, 6.249, 22.39], [2.386, 4.51, 15.296], [1.988, 3.664, 21.29], [3.552, 2.029, 18.688], [8.987, 8.916, 21.29], [5.425, 6.075, 18.542], [5.49, 5.104, 22.814], [7.28, 2.007, 18.647], [0.288, 7.312, 18.675], [7.236, 7.504, 20.806], [0.24, 6.25, 22.39], [0.235, 7.502, 20.806], [8.987, 7.545, 22.763], [5.365, 8.624, 19.169], [8.74, 9.791, 17.031], [5.489, 10.354, 22.813], [1.825, 4.632, 17.36], [2.799, 6.549, 16.807], [5.317, 5.206, 16.009], [8.908, 3.303, 19.212], [1.985, 7.544, 22.765], [0.363, 8.565, 16.918], [1.987, 8.914, 21.291], [7.239, 6.25, 22.389], [3.732, 7.502, 20.807], [1.878, 10.308, 15.27], [0.238, 1.001, 22.388], [0.238, 10.028, 21.0], [0.418, 1.945, 18.655], [9.22, 0.855, 18.388], [3.78, 8.777, 16.997], [2.257, 7.741, 13.997], [0.234, 2.252, 20.804], [1.991, 5.992, 18.997], [9.022, 6.098, 19.194], [8.5, 8.63, 13.319], [7.266, 7.249, 18.662], [8.988, 10.354, 22.813], [3.731, 2.252, 20.804], [9.008, 4.747, 17.72], [0.239, 4.78, 21.0], [1.988, 10.353, 22.814], [0.065, 3.47, 17.276], [5.485, 2.295, 22.759], [1.955, 3.422, 19.159], [3.565, 7.324, 18.685], [1.99, 5.102, 22.815], [3.738, 1.001, 22.388], [8.985, 2.295, 22.759], [3.738, 4.779, 21.0], [5.485, 7.545, 22.761], [8.988, 3.666, 21.288], [1.975, 2.017, 16.937], [7.238, 1.002, 22.386], [3.737, 10.028, 21.0], [2.029, 0.836, 19.102], [7.718, 6.138, 17.023], [5.487, 8.916, 21.289], [2.099, 8.192, 16.014], [7.233, 2.254, 20.803], [5.584, 3.397, 19.208], [5.397, 9.978, 17.555], [8.989, 5.104, 22.813], [8.952, 8.634, 18.862], [7.239, 4.781, 20.998], [1.982, 8.515, 19.155], [7.112, 0.585, 17.107], [7.12, 3.596, 17.326], [5.513, 4.477, 17.705], [5.343, 0.926, 18.913], [6.552, 7.0, 15.165], [5.36, 10.206, 12.142], [1.526, 9.379, 11.799], [6.494, 2.161, 12.366], [5.581, 8.304, 10.081], [4.04, 4.665, 14.946]]}, "structure_after_r2SCAN": {"cell_angstrom": [10.5, 10.5, 28.0], "elements": "Si O O Si Si O O O O Si O O O Si O Si O Si O O O O Si O Si Si Si Si O O Si O O O Si Si Si Si O O O O Si O O O Si O O O O O O O O Si O O O O O O O O O Si O Si O Si O Si O O O Hf O O Hf O Hf Hf Hf O O Hf Hf O Hf O O O Hf O Hf O O O O O Hf Hf O O Hf O Hf O O O O O O Hf Hf O O Hf O O O O O Hf O Hf O O O Hf O Hf O O O Hf Hf O O Hf O O O O O O Ge O Sr O Sr O O Ge", "tags": "0111101011101010110111000111001100110100100001010011111111011110001000012122112121212112222112111121222122111121111221221211222222122112121121211111111111", "positions_angstrom": [[6.169, 8.598, 8.567], [9.486, 0.324, 15.591], [9.593, 2.75, 10.222], [6.592, 0.563, 12.006], [8.013, 5.39, 12.202], [3.147, 6.063, 6.807], [2.643, 1.804, 14.213], [7.966, 6.501, 6.064], [8.147, 6.017, 10.665], [8.211, 9.834, 9.972], [8.414, 6.469, 13.292], [3.481, 0.656, 8.227], [6.556, 4.717, 12.427], [1.668, 5.991, 7.498], [4.052, 5.917, 13.642], [1.436, 3.488, 6.198], [3.761, 8.065, 11.976], [0.031, 10.424, 14.509], [7.749, 8.847, 8.758], [0.457, 0.891, 13.179], [4.817, 1.35, 10.189], [0.12, 7.278, 10.622], [9.06, 3.06, 6.544], [9.16, 4.525, 7.188], [2.323, 1.757, 8.415], [10.319, 3.723, 11.314], [5.541, 3.466, 12.661], [1.275, 6.151, 10.402], [2.502, 4.258, 5.185], [5.231, 5.897, 5.407], [9.083, 7.141, 10.003], [9.139, 4.222, 12.245], [0.892, 1.212, 8.936], [1.892, 6.64, 8.977], [5.282, 8.56, 11.653], [1.691, 1.926, 12.945], [6.396, 6.218, 6.551], [3.041, 6.876, 12.888], [6.425, 4.864, 7.488], [9.197, 1.808, 7.577], [7.946, 8.664, 15.088], [5.918, 7.503, 7.407], [6.14, 3.351, 6.911], [2.119, 2.193, 6.862], [5.834, 2.175, 7.981], [2.839, 2.867, 9.482], [3.899, 4.96, 5.835], [2.233, 6.144, 11.66], [10.445, 3.09, 5.604], [4.702, 3.563, 6.162], [3.474, 3.542, 17.255], [2.635, 1.369, 11.68], [0.488, 4.774, 10.278], [1.02, 3.225, 12.264], [6.382, 7.881, 12.564], [3.658, 2.307, 10.781], [4.331, 3.539, 11.537], [9.443, 0.231, 9.601], [7.493, 2.953, 6.029], [4.818, 3.39, 14.07], [8.702, 8.563, 10.879], [7.06, 0.336, 10.422], [-0.299, 5.628, 17.002], [9.209, 6.753, 8.395], [0.376, 6.528, 6.577], [5.028, 0.92, 8.646], [10.271, 9.082, 13.607], [9.854, 1.72, 9.06], [5.696, 10.062, 8.146], [9.309, 6.097, 6.947], [1.32, 4.409, 7.558], [2.444, 1.079, 15.691], [6.782, 9.71, 20.842], [6.496, 8.355, 17.047], [1.529, 1.974, 22.607], [5.033, 3.346, 21.132], [7.817, -0.071, 12.787], [3.787, 0.675, 16.449], [3.284, 5.929, 22.235], [2.047, 4.307, 15.022], [1.532, 3.344, 21.134], [3.153, 1.787, 18.522], [8.532, 8.596, 21.135], [5.01, 5.794, 18.497], [5.035, 4.784, 22.658], [6.829, 1.742, 18.516], [-0.141, 7.007, 18.52], [6.781, 7.184, 20.65], [-0.216, 5.931, 22.235], [-0.22, 7.183, 20.65], [8.532, 7.226, 22.608], [4.94, 8.317, 19.019], [8.367, 9.563, 16.978], [5.034, 10.034, 22.657], [1.375, 4.339, 17.146], [2.295, 6.334, 16.601], [4.901, 5.164, 15.995], [8.441, 3.027, 19.054], [1.529, 7.224, 22.61], [-0.053, 8.335, 16.777], [1.532, 8.595, 21.136], [6.784, 5.931, 22.234], [3.277, 7.183, 20.651], [1.566, 10.211, 15.186], [-0.218, 0.682, 22.232], [-0.218, 9.709, 20.844], [-0.002, 1.681, 18.512], [8.794, 0.583, 18.308], [3.383, 8.54, 16.868], [2.049, 7.708, 13.828], [-0.222, 1.932, 20.648], [1.57, 5.676, 18.793], [8.584, 5.813, 19.053], [8.315, 8.533, 13.29], [6.832, 6.976, 18.528], [8.532, 10.034, 22.658], [3.276, 1.932, 20.649], [8.561, 4.473, 17.584], [-0.216, 4.46, 20.845], [1.533, 10.033, 22.659], [-0.394, 3.189, 17.129], [5.03, 1.976, 22.603], [1.529, 3.13, 18.984], [3.127, 7.027, 18.542], [1.535, 4.783, 22.66], [3.283, 0.682, 22.233], [8.53, 1.976, 22.604], [3.283, 4.459, 20.844], [5.03, 7.225, 22.606], [8.533, 3.346, 21.132], [1.595, 1.977, 16.673], [6.783, 0.682, 22.231], [3.282, 9.708, 20.845], [1.618, 0.549, 18.755], [7.294, 5.877, 16.89], [5.032, 8.596, 21.134], [1.706, 8.033, 15.899], [6.778, 1.935, 20.648], [5.109, 3.092, 19.044], [4.998, 9.705, 17.48], [8.534, 4.784, 22.658], [8.532, 8.353, 18.73], [6.783, 4.461, 20.842], [1.547, 8.204, 18.986], [6.701, 0.326, 16.996], [6.658, 3.339, 17.175], [5.098, 4.244, 17.595], [4.933, 0.631, 18.835], [6.276, 6.816, 15.046], [5.24, 10.141, 12.069], [1.403, 9.329, 11.89], [6.358, 2.099, 12.375], [5.51, 8.272, 10.025], [3.723, 4.555, 14.887]]}, "run_times": ["melt and quench of 2 cells with the learned potential PET-MAD, 64 runs (154 atoms): 1,842 to 5,367 s each on 4 vCPUs (AMD EPYC, Intel Xeon).", "r²SCAN relaxation, 128 runs (154 atoms): 109 to 813 s each on 16 vCPUs (AMD EPYC, Intel Xeon).", "HSE06 single point, 4 runs (154 atoms): 447 to 645 s each on 16 vCPUs (AMD EPYC)."]}